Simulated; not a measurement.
{"formula": "CuSi2P3", "space_group": "Cc", "property": "point defect", "of": {"defect": "Si on Cu's site"}, "method": {"name": "r²SCAN supercell at one k-point, searched from several starting structures in PBEsol, corrected for its size, and set against HSE06's band edges", "program": "VASP 6.6.1, with our DFT code for the band edges and the permittivity, and pydefect 0.10.1 for the correction", "known_error": "This sort of defect wasn't checked systematically, but donors' levels deeper than 0.1 eV were 0.4 eV from measured ones on average, and anion vacancies' 0.6 eV; formation energies were 0.5 eV off for Schottky and Frenkel pairs, nearly all in halides, and a like calculation of neutral oxygen vacancies was 0.8 eV off."}, "caution": "Some of these results are doubtful; see the notes after them.", "structure": {"cell": {"a": 6.383, "b": 11.104, "c": 6.389, "beta": 109.06}, "sites": [["Cu", "4a", 0, 0.0859, 0], ["Si", "4a", 0.0054, 0.249, 0.497], ["Si", "4a", 0.4834, 0.0824, 0.4958], ["P", "4a", 0.1176, 0.0832, 0.3729], ["P", "4a", 0.1245, 0.2526, 0.8769], ["P", "4a", 0.1267, 0.4183, 0.374]], "relaxed_in": "r²SCAN", "starting_structure": "a calculated one from the Alexandria database"}, "values": {"host_band_gap_eV": 0.98, "stable_charges": [3, 1], "further_charges_may_be_stable": true, "transition_levels": [{"charges": "+3/+1", "above_valence_band_eV": 0.46, "below_conduction_band_eV": 0.52}], "formation_energy_with_fermi_level_at_valence_band_top_eV": {"+3": 0.53, "+1": 1.44}, "formation_energy_with_fermi_level_in_mid_gap_eV": 1.93, "growth_for_these_energies": {"favours_the_defect": "most", "chemical_potentials_from_elements_at_0_K_eV": {"Si": 0.0, "Cu": -0.56}, "in_equilibrium_with": ["solid SiP from the Materials Project"]}, "opposite_growth": {"chemical_potentials_from_elements_at_0_K_eV": {"Si": -0.46, "Cu": -0.08}, "in_equilibrium_with": ["solid Cu₂P from Alexandria", "solid CuP₂ from the Materials Project"], "adds_to_formation_energy_eV": 0.94}}, "ground_state": {"method": "r²SCAN", "program": "our DFT code", "energy_above_hull_meV_per_atom": 0, "magnetic_order": "none"}, "notes_on_the_results": {"notes": ["Charges from +3 to +1 were calculated, in a supercell of 48 atoms whose images lie 9.8 Å apart. There, at one mean-value k-point, away from Γ, VASP relaxed twelve defect structures with PBEsol, and then, with r²SCAN, the best at each charge that the defect held. A relaxation stops, often at its first step in the second functional, once it is predicted to gain under 4 meV more in the first or 8 meV in the second, and that gain is counted. One that runs out of steps may have up to 50 meV left. The size correction (after Kumagai and Oba) uses a static permittivity of 12.4 to 13.1 by axis, from our DFT code's perturbation theory with r²SCAN. That functional gives this crystal a direct gap of only 0.52 eV, so the permittivity is a rough one, from a coarse k-mesh that avoids the points of high symmetry.", "Aligned by the mean electrostatic potential, HSE06's valence-band top lies 0.39 eV below r²SCAN's, and its conduction-band bottom 0.06 eV above r²SCAN's, whose gap is 0.52 eV with the supercell's settings. Unless it is said below, a deep level stays put while those edges move, so its depth changes by that edge's shift.", "The level (+3/+1) is where those two charges cross, but the charge +2 may be stable between them, since no state was found that holds its electron, but with a calculated band mass of 0.38 free-electron masses that would be bound too tightly for a hydrogen-like model. The charge of +1 may not be stable at all, since the state at a charge of +2 may lie lower.", "At a charge of +3, it has 4 P at 2.24 to 2.32 Å, where Cu had 4 P at 2.26 Å. At a charge of +1, it has 3 P at 2.23 to 2.28 Å, where Cu had 4 P at 2.26 Å (of which 1 P is now 3.34 Å away), and lies 1.1 Å off the site.", "No run was made at a negative charge, since the search stops where PBEsol shows no level of the defect's own for more electrons, so such a state isn't ruled out.", "These further numbers aren't settled. With a calculated band mass of 0.38 free-electron masses, a hydrogen-like model would bind the electron at a charge of +2 by roughly 0.29 eV, though it doesn't hold for so tight an orbit.", "No charge more negative than +1 was calculated. The defect may rearrange again to take more carriers, so which of those are stable isn't known.", "These numbers aren't settled, and are only for information. With the Fermi level at the valence-band top, the formation energy came out at 2.39 eV at a charge of 0. Counted from the valence-band top, the runs put the level (+1/0) at 0.95 eV.", "The size correction reaches 1.6 eV, so the energy at a charge of +3 is less sure. Only the nearest neighbours are listed, so longer bonds may be left out.", "The remaining notes are on the crystal's structure and ground state.", "At its size, the gap in r²SCAN is typically 20 to 40% too narrow, by our tests, and can be under half the real one."]}, "run_times": {"this_property": ["Our DFT code, r²SCAN single point (12 atoms, 36 k-points): 8 s on 4 vCPUs (AMD EPYC).", "Our DFT code, HSE06 single point with band energies (12 atoms, 80 k-points, bands at 4 k-points): 1.9 min on 16 vCPUs (AMD EPYC).", "Our DFT code, r²SCAN single point with band energies (12 atoms, 100 k-points, bands at 4 k-points): 13 s on 4 vCPUs (AMD EPYC).", "Our DFT code, r²SCAN DFPT permittivity and Born charges with their ground state (12 atoms, 36 k-points): 66 s on 16 vCPUs (AMD EPYC).", "Our DFT code, r²SCAN DFPT Γ-point phonons with their ground state (12 atoms, 36 k-points): 7.7 min on 16 vCPUs (AMD EPYC).", "pydefect, finite-size charge corrections, 14 runs: 2 to 3 s each on 4 vCPUs (AMD EPYC), summing to 29 s.", "Its runs, timed or not, include those on the perfect crystal, and any on an element, but not those behind its hull of competing phases."]}}